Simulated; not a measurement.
{"formula": "C18H12Cl3OP", "space_group": "P-1", "property": "relaxed structure and formation energy", "method": {"name": "r²SCAN+rVV10", "program": "dft", "known_error": "On molecular and organic crystals with hydrogen in our tests, none with a Hubbard U, it put 14 formation energies 0.1 eV per atom below their measured enthalpies, and made volumes 5% too small, on average. Its competing phases and elements may have used any of our builds. Put on one zero, their energies agreed within 0.13 meV per atom in nine of ten, but about one magnetic run in fifty ended in another state."}, "notes": ["The hull is built from a list of measured and predicted phases of these elements, in the same method. Most of those were relaxed by a learned potential and then loosely by DFT, which in a few left the potential's cell as it was.", "The formation energy leaves out zero-point energy, which matters with so much hydrogen.", "The cohesive energy is relative to free atoms, and not to free molecules.", "An organic compound can lie far above the hull and still keep, since its bonds change only over high barriers.", "The groups are judged by their atoms' distances, and leave out bonds to metals.", "A label such as C1 counts that element's sites, in the structure's order.", "The formation energy is relative to graphite, H₂ molecules, black P (measured enthalpies usually start from red P or else from white P, which lies higher), O₂ molecules and Cl₂ molecules.", "Our list of phases has no other structure of this formula, so none was compared.", "In a crystal of molecules, the gap in r²SCAN+rVV10 was typically 35 to 45% narrower than by G₀W₀ in our tests."], "structure": {"cell": {"a": 6.013, "b": 8.866, "c": 15.511, "alpha": 92.61, "beta": 96.4, "gamma": 103.12}, "sites": [["C", "2i", 0.0309, 0.2975, 0.0282], ["C", "2i", 0.0343, 0.4007, 0.7929], ["C", "2i", 0.0459, 0.246, 0.7966], ["C", "2i", 0.0659, 0.7592, 0.5246], ["C", "2i", 0.1009, 0.1651, 0.1578], ["C", "2i", 0.0887, 0.9155, 0.6571], ["C", "2i", 0.1241, 0.0537, 0.3711], ["C", "2i", 0.1482, 0.2141, 0.5035], ["C", "2i", 0.1353, 0.8961, 0.8448], ["C", "2i", 0.1818, 0.262, 0.0945], ["C", "2i", 0.185, 0.8215, 0.6048], ["C", "2i", 0.2002, 0.5066, 0.7571], ["C", "2i", 0.2034, 0.7667, 0.9741], ["C", "2i", 0.2413, 0.1198, 0.451], ["C", "2i", 0.2286, 0.1979, 0.7648], ["C", "2i", 0.2892, 0.8631, 0.9116], ["C", "2i", 0.3801, 0.4561, 0.7253], ["C", "2i", 0.398, 0.3035, 0.7296], ["H", "2i", 0.0938, 0.3741, 0.9794], ["H", "2i", 0.0883, 0.8357, 0.1771], ["H", "2i", 0.1066, 0.5605, 0.1824], ["H", "2i", 0.2004, -0.0199, 0.3315], ["H", "2i", 0.1883, 0.6261, 0.7529], ["H", "2i", 0.2224, 0.1395, 0.2087], ["H", "2i", 0.2387, 0.2648, 0.5661], ["H", "2i", 0.3645, 0.3131, 0.0973], ["H", "2i", 0.3516, 0.7998, 0.6263], ["H", "2i", 0.4069, 0.0973, 0.4735], ["H", "2i", 0.4726, 0.9095, 0.913], ["H", "2i", 0.4595, 0.734, 0.2946], ["P", "2i", 0.2617, 1.0005, 0.758], ["O", "2i", 0.493, 0.0063, 0.2419], ["Cl", "2i", 0.1901, 0.6504, 0.4564], ["Cl", "2i", 0.3944, 0.7221, 0.0565], ["Cl", "2i", 0.4162, 0.4165, 0.3237]], "relaxed_in": "r²SCAN+rVV10", "before_relaxation": {"source": "a measured one from the Crystallography Open Database", "space_group": "P-1", "cell": {"a": 6.193, "b": 9.077, "c": 15.882, "alpha": 90.69, "beta": 96.39, "gamma": 101.75}, "sites": [["C", "2i", 0.0125, 0.2926, 0.0308], ["C", "2i", 0.0395, 0.3726, 0.7904], ["C", "2i", 0.0523, 0.2209, 0.7908], ["C", "2i", 0.0767, 0.7575, 0.5269], ["C", "2i", 0.0795, 0.1766, 0.1632], ["C", "2i", 0.0969, 0.9054, 0.6538], ["C", "2i", 0.1108, 0.0661, 0.3727], ["C", "2i", 0.1302, 0.2156, 0.4987], ["C", "2i", 0.1434, 0.882, 0.8372], ["C", "2i", 0.1577, 0.2634, 0.0974], ["C", "2i", 0.1901, 0.8157, 0.6032], ["C", "2i", 0.1982, 0.4777, 0.7582], ["C", "2i", 0.2103, 0.7675, 0.9699], ["C", "2i", 0.2246, 0.1282, 0.4489], ["C", "2i", 0.2291, 0.177, 0.7586], ["C", "2i", 0.2934, 0.8546, 0.9049], ["C", "2i", 0.3743, 0.4322, 0.7262], ["C", "2i", 0.391, 0.2835, 0.7265], ["H", "2i", 0.066, 0.357, 0.983], ["H", "2i", 0.071, 0.859, 0.19], ["H", "2i", 0.082, 0.594, 0.193], ["H", "2i", 0.169, 0.004, 0.341], ["H", "2i", 0.175, 0.572, 0.761], ["H", "2i", 0.183, 0.169, 0.205], ["H", "2i", 0.218, 0.257, 0.545], ["H", "2i", 0.313, 0.309, 0.101], ["H", "2i", 0.336, 0.808, 0.6205], ["H", "2i", 0.372, 0.11, 0.467], ["H", "2i", 0.456, 0.908, 0.908], ["H", "2i", 0.483, 0.729, 0.2952], ["P", "2i", 0.2651, 0.9845, 0.7511], ["O", "2i", 0.498, 0.0231, 0.2491], ["Cl", "2i", 0.1994, 0.6526, 0.461], ["Cl", "2i", 0.3967, 0.7309, 0.0538], ["Cl", "2i", 0.426, 0.4371, 0.3174]]}}, "values": {"formation_energy_eV_per_atom": -0.098, "energy_above_hull_meV_per_atom": 201, "cohesive_energy_eV_per_atom": 5.16, "band_gap_eV": 3.74, "gap_is_direct": false, "least_direct_gap_eV": 3.75, "density_g_per_cm3": 1.59, "volume_Å3_per_atom": 11.4, "magnetic_order": "none", "covalent_groups_of_non_metals_per_formula_unit": {"C18H12Cl3OP": 1}, "dimensions_of_bonding": 0, "is_polar": false, "nearest_neighbours_Å": {"C–H": 1.08, "C–C": 1.39, "P–O": 1.49, "C–Cl": 1.73}, "neighbours": {"C1, C2, C3, C5, C7, C8, C10, C11, C12, C14, C16 and C18": "1 H at 1.08 to 1.09 Å and 2 C at 1.39 to 1.40 Å (C–C–C 119 to 121°)", "C4, C13 and C17": "2 C at 1.39 Å (121 to 122° apart) and 1 Cl at 1.73 to 1.74 Å", "C6, C9 and C15": "2 C at 1.39 to 1.40 Å (120° apart) and 1 P at 1.81 Å", "H1, H2, H3, H4, H5, H6, H7, H8, H9, H10, H11 and H12": "1 C at 1.08 to 1.09 Å", "P": "1 O at 1.49 Å and 3 C at 1.81 Å", "O": "1 P at 1.49 Å", "Cl1, Cl2 and Cl3": "1 C at 1.73 to 1.74 Å"}, "lowest_mixture_of_other_formulas": [{"formula": "C", "share_of_atoms": 0.433}, {"formula": "C4H12PCl", "space_group": "P6_3mc", "share_of_atoms": 0.367, "formation_energy_eV_per_atom": -0.318, "structure_is_by_analogy": true}, {"formula": "(H3O)Cl", "space_group": "R3m", "share_of_atoms": 0.143, "formation_energy_eV_per_atom": -0.969, "structure_is_from": "the Materials Project"}, {"formula": "PCl3", "space_group": "P2_12_12_1", "share_of_atoms": 0.033, "formation_energy_eV_per_atom": -0.875, "structure_is_by_analogy": true}, {"formula": "HCl", "space_group": "Cmc2_1", "share_of_atoms": 0.025, "formation_energy_eV_per_atom": -0.632, "structure_is_from": "the Materials Project"}], "energy_above_that_mixture_meV_per_atom": 201}, "measured": ["Measured at an unlisted temperature: a = 6.193 Å, b = 9.077 Å, c = 15.882 Å, α = 90.69°, β = 96.39° and γ = 101.75° (Shawkataly et al., Acta Crystallographica C, 1997; COD 2006602). The relaxed volume is 8.1% smaller. In the measured cell, the relaxed fractional coordinates put every atom but H within 0.27 Å of its measured place, and every H within 0.51 Å. A measured place of H is often rough, above all where it was found with X-rays, which hardly see H and put it too near the atom that it is bonded to."], "notes_on_the_results": {"notes": ["DFT reaches this structure both by itself and after a learned potential has taken the relaxation's first steps. No distortion of lower symmetry was looked for, except any that an order of spins or orbitals brings, so the crystal may be unstable against one.", "Its volume ends 8% smaller than in the measured structure from which it began. The calculation leaves out thermal and zero-point expansion.", "The strongest bonds, judged by their lengths, form separate C₁₈H₁₂POCl₃ groups, and the shortest contact between those is H–O at 2.25 Å. Between atoms other than H it is C–O at 3.20 Å.", "No moments survive from a start with parallel spins.", "The band gap is indirect, from the zone-boundary point k = (0.5, 0, −0.5) to a point near k = (0.38, −0.12, 0.15). At their nearest, the two edges' k-points lie 0.24 Å⁻¹ apart. The least direct gap lies at a point near k = (0.41, −0.04, 0.21). Here k is in the reciprocal axes of the conventional cell."]}, "run_times": {"relaxation_and_ground_state": ["The learned potential PET-MAD, first guess at the structure, which DFT may not use (70 atoms): 34 s on 4 vCPUs (Intel Xeon).", "r²SCAN+rVV10 single point, 2 runs (70 atoms, 12 k-points, spin-polarised): 12 s each on 16 vCPUs (AMD EPYC).", "r²SCAN+rVV10 relaxation, 4 runs (70 atoms): from 14 s (8 k-points, 9 steps) to 50 s (48 k-points, 2 steps) on 16 vCPUs, summing to 1.9 min.", "r²SCAN+rVV10 single point with band energies, 3 runs (70 atoms, 12 k-points): from 12 s (bands at 30 k-points) to 48 s (bands at 64 k-points) on 16 vCPUs, summing to 92 s.", "Together these used 63 vCPU-minutes."]}}